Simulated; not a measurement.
{"formula": "CsPaIrO6", "space_group": "Imma", "property": "refractive index and optical absorption", "method": {"name": "r²SCAN by independent particles, moved to HSE06's gap, without excitons, local fields, phonons or spin–orbit coupling", "program": "dft", "known_error": "In our test on PbTe, whose gap spin–orbit coupling nearly closes, this method falsely made it a solar cell of 28% efficiency."}, "notes": ["Spin–orbit coupling, which is left out, may change the gap and this spectrum.", "The onsets share the error of HSE06's gap. In our one test on a magnet of a 4d or 5d metal HSE06's gap was about 2 eV wider than the measured one, and in 44 magnetic insulators of 3d metals it missed by 0.7 eV on average.", "The remaining notes are on the crystal's structure and ground state.", "Few compounds of Pa have been made, so a missing competing phase is likelier than usual.", "The ground state's two gaps alone don't show whether spin–orbit coupling has inverted the bands.", "With spin–orbit coupling a gap in r²SCAN is usually too narrow, unless the bands are inverted, so it needn't be nearer the real one than the gap without.", "The magnetic orders were compared without spin–orbit coupling, which is strong on Ir, and can change which is lowest.", "r²SCAN can choose the wrong magnetic order, or give one to a crystal that really has none."], "caution": "Some of these results are doubtful; see the notes after them.", "structure": {"cell": {"a": 7.328, "b": 7.936, "c": 10.821}, "sites": [["Cs", "4e", 0, 0.25, 0.6111], ["Pa", "4a", 0, 0, 0], ["Ir", "4c", 0.25, 0.25, 0.25], ["O", "4e", 0, 0.25, 0.2947], ["O", "4e", 0, 0.25, 0.9227], ["O", "16j", 0.2108, 0.0792, 0.1281]], "relaxed_in": "r²SCAN", "starting_structure": "a calculated one from the Alexandria database"}, "values": {"refractive_index_at_long_wavelengths": 2.61, "electronic_permittivity": 6.86, "refractive_index_at_589_nm": 3.08, "refractive_index_at_589_nm_by_polarisation": {"along a": 3.68, "along b": 2.66, "along c": 2.91}, "birefringence_at_long_wavelengths": 0.549, "birefringence_at_589_nm": 1.023, "abbe_number": null, "onset_of_direct_absorption_at_1_per_μm_eV": 1.79, "onset_above_band_gap_eV": 0.32, "onset_of_direct_absorption_at_10_per_μm_eV": 1.87, "direct_absorption_at_589_nm_per_μm": 35, "efficiency_of_an_ideal_solar_cell_0.5_μm_thick_by_direct_absorption_percent": 23.4}, "ground_state": {"method": "r²SCAN", "program": "dft", "energy_above_hull_meV_per_atom": 29, "magnetic_order": "antiferromagnetic"}, "notes_on_the_results": {"notes": ["Spin–orbit coupling takes much of r²SCAN's gap, so this spectrum, which lacks it, may be far from the real one.", "Every transition is moved up by 1.09 eV, which makes the least direct gap 1.62 eV, as in HSE06. The band gap in HSE06 is 1.48 eV, and without phonons nothing is absorbed between the two.", "The transition across r²SCAN's least direct gap, at Γ, is forbidden or nearly so: its Kane energy 2|p|²/m is under 0.01 eV. No transition at that point up to 3.0 eV higher has a mean Kane energy of 1 eV.", "Some polarisation reaches 1 per μm at 1.69 eV, and at 1.81 eV all of them do, a spread of 0.12 eV. By axis, it is first reached at 1.69 eV along a, 1.80 eV along b and 1.81 eV along c.", "Up to 9 eV, the mean ε₂, smoothed by 0.1 eV, has peaks of 11 at 2.1 eV, 6.3 at 3.2 eV and 5.1 at 8.4 eV.", "Light of 589 nm lies above the direct gap, so the index there is the real part of a complex one, which we haven't tested and which can change fast with the wavelength. The mean index doesn't rise from 656 nm to 486, where it is 4.25 and 2.04, so it has no Abbe number.", "The mean indices, the absorption, its onsets and the efficiency are from n and k averaged over the three principal polarisations, whose permittivities are the eigenvalues of the complex tensor. The electronic permittivity is the mean of those eigenvalues in the static limit, and so needn't be the mean index squared. At 589 nm the three polarisations have indices of 2.66, 2.91 and 3.68, and coefficients 4πk/λ of 14, 19 and 72 per μm. Where the polarisations differ much, a real film or powder can be far from their mean, depending on its grains' size and orientation.", "Sunlight (AM1.5G) offers 29.8 mA/cm² above the band gap of 1.48 eV, of which a film 500 nm thick on a mirror, with no reflection at its front, absorbs 21.7 by direct transitions. With only the radiative loss of a perfect absorber with that gap, a film's efficiency would be 23.4%. That is as uncertain as the absorption near the edge.", "The shift exceeds the gap that it corrects, so the strength of the absorption near the edge is uncertain. Where that absorption is strong, the index is uncertain too, even at long wavelengths. In a magnet one shift for all transitions is crude, and those within an ion's own shell, which colour many such crystals, are missing. With Pa, spin–orbit coupling could lower the edge by anything from almost nothing to about 1.2 eV, and no value from this spectrum is corrected for that. If p, d or f levels of Pa and Ir form a band edge, spin–orbit coupling mixes them, which can brighten a weak or forbidden transition, though not one that parity forbids, and can shrink the spread between polarisations. r²SCAN misplaces the f levels of Pa, so the transitions from or to them are unreliable.", "HSE06 can hold up moments and open a false gap in a compound of a 4d or 5d metal that is really a metal, as many ruthenates and molybdates are.", "The remaining notes are on the crystal's structure and ground state.", "Without a U, the gap in r²SCAN of a compound with moments on an open d shell can be several times too narrow."]}, "run_times": {"this_property": ["HSE06 single point with band energies (18 atoms, 3×3×3 k-mesh, bands at 5 k-points, spin-polarised): 4.5 min on 16 vCPUs (Intel Xeon).", "r²SCAN single point with independent-particle optics, 2 runs (18 atoms, 5×5×5 k-mesh, spin-polarised): 37 s (1 k-point for the optics, 59 empty bands) and 22 min (97 empty bands, k·p interpolation between the k-points) on 16 vCPUs.", "Together these used 7.1 vCPU-hours."]}}